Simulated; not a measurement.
{"formula": "Ca2InRhO6", "space_group": "P2_1/c", "property": "electric field gradients and quadrupole couplings", "method": {"name": "r²SCAN", "program": "dft", "known_error": "In our tests on 74 crystals, none a known magnet or with a U, 83 quadrupole couplings lay typically 10% from the measured ones, but small ones can be far off, and in four salts with nearly degenerate d orbitals Fe's Mössbauer splittings were mostly 1.6 to 3 times too large."}, "notes": ["The gradients are for atoms at rest. Vzz is the tensor's principal value of largest size. A coupling is the size of eQVzz/h, for the isotope's tabulated quadrupole moment Q (Stone, IAEA, INDC(NDS)-0833, 2021). A site's number counts its element's sites in the structure's order.", "Spin–orbit coupling is left out, which can move the gradients at and beside In. In our tests it moved some heavy elements' by next to nothing, and Bi's in Bi₂Se₃ by over half.", "The remaining notes are on the crystal's structure and ground state.", "r²SCAN can choose the wrong magnetic order, or give one to a crystal that really has none."], "caution": "The crystal's structure or ground state is in some doubt; see the notes after the results.", "structure": {"cell": {"a": 5.442, "b": 5.697, "c": 9.481, "beta": 124.3}, "sites": [["Ca", "4e", 0.2639, 0.0602, 0.7498], ["In", "2a", 0, 0, 0], ["Rh", "2d", 0.5, 0, 0.5], ["O", "4e", 0.1531, 0.045, 0.2602], ["O", "4e", 0.2625, 0.6842, 0.0491], ["O", "4e", 0.3771, 0.2102, 0.0616]], "relaxed_in": "r²SCAN", "starting_structure": "a calculated one from the Alexandria database"}, "values": {"sites": {"Ca": {"Vzz_1e21_V_per_m2": -2.92, "asymmetry": 0.61, "isotope": "43Ca", "quadrupole_coupling_size_MHz": 2.88, "highest_NQR_line_MHz": 0.592}, "In": {"Vzz_1e21_V_per_m2": 6.05, "asymmetry": 0.78, "Vzz_axis": "towards a neighbouring O", "isotope": "115In", "quadrupole_coupling_size_MHz": 113, "highest_NQR_line_MHz": 17.9}, "Rh": {"Vzz_1e21_V_per_m2": 14.9, "asymmetry": 0.33}, "O1": {"Vzz_1e21_V_per_m2": 11.1, "asymmetry": 0.2, "isotope": "17O", "quadrupole_coupling_size_MHz": 6.89, "highest_NQR_line_MHz": 2.05}, "O2": {"Vzz_1e21_V_per_m2": 8.31, "asymmetry": 0.03, "isotope": "17O", "quadrupole_coupling_size_MHz": 5.14, "highest_NQR_line_MHz": 1.54}, "O3": {"Vzz_1e21_V_per_m2": 10.5, "asymmetry": 0.29, "isotope": "17O", "quadrupole_coupling_size_MHz": 6.48, "highest_NQR_line_MHz": 1.91}}}, "ground_state": {"method": "r²SCAN", "program": "dft", "energy_above_hull_meV_per_atom": 45, "magnetic_order": "antiferromagnetic"}, "notes_on_the_results": {"notes": ["By Löwdin's projections, In's p orbital along the axis of Vzz holds 0.41 electrons, and the two across it 0.43 each on average. These counts move charge from anions to cations, so they compare only between sites with like neighbours, and to about 0.03 electron. In our tests an imbalance of under 0.2 electron followed the gradient poorly.", "The gradients are those of the magnetic state, whose order, uneven filling of the orbitals or slight distortion can give a site a gradient or an asymmetry that the structure's symmetry forbids. Where it makes a site's atoms differ, the largest is given. Vzz runs from +14.2 to +14.9 at Rh. An NQR line leaves out the hyperfine field of that order, which would split it.", "The remaining notes are on the crystal's structure and ground state.", "Without a U, the gap in r²SCAN of a compound with moments on an open d shell can be several times too narrow.", "The ground state leaves out spin–orbit coupling, which is strong on Rh, and can change or remove the moments, and with them the order and any gap."]}, "run_times": {"this_property": ["r²SCAN single point with electric field gradients (40 atoms, 200 k-points, spin-polarised): 2.6 min on 16 vCPUs (AMD EPYC).", "r²SCAN single point (40 atoms, 200 k-points, spin-polarised): 3.4 min on 16 vCPUs (AMD EPYC).", "Together these used 96 vCPU-minutes."]}}